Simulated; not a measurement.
{"property": "adsorption energy beyond DFT", "adsorbate": "OH", "adsorbate_name": "hydroxyl radical", "adsorbate_formula": "HO", "surface": "TiN(111), with a full layer of O in the places of the next N, and H on one O in three", "series": ["Adsorption of OHx on TiN(111), with a full layer of O in the places of the next N, and H on one O in three, changing the number of H", "Adsorption of the radicals CH3, NH2, OH and F on TiN(111), with a full layer of O in the places of the next N, and H on one O in three, changing the element", "Adsorption of OH on the metals, nitrides and oxides that meet in selective deposition, changing the surface", "Adsorption of OH on TiN(111), changing how the surface is ended"], "definition": "The energy of the slab with one adsorbate, less those of the relaxed clean slab and the free adsorbate, so that a negative one means binding. It has no zero-point, thermal or spin–orbit term.", "slab": "The slab was cut from the bulk crystal, with 7 atomic layers, of which 4 are Ti. The lowest 3 are held at the bulk's places. A held layer of O covers its back. Its cell has 48 Ti, 36 N, 24 O and 4 H, and one adsorbate on one side, which is 1.08 per nm².", "structures": "A value beyond DFT is from single points on r²SCAN+rVV10's lattice and structures, and not at its own minimum. The structure with the adsorbate is the lowest found in which it stays whole, from poses that learned potentials proposed. Its O is bonded to 1 Ti of the surface. Within the slab 3 Ti–N bonds opened.", "methods": {"RPA": "Exact exchange and the RPA's correlation on PBEsol's orbitals, with PAW, cutoffs of 570 eV for the orbitals and 200 eV for the response, and the DFT code's own corrections for that cutoff and for the mesh. It takes the whole slab, without spin, in a cell 26 Å high, with a shifted 2×2 mesh, and the free adsorbate in a box, spin-polarised, with 1 unpaired electron. The slab has Fermi–Dirac smearing of 0.1 eV.", "the functionals": "Plane-wave PAW DFT, with a dipole correction and Gaussian smearing of 0.2 eV, extrapolated to none. r²SCAN+rVV10 relaxed the slabs at a cutoff of 570 eV with a shifted 2×2 mesh, and their energies are single points with a shifted 3×3 mesh. rev-vdW-DF2, vdW-DF2 and RPBE each relaxed the lowest structure and its references again, with no search of its own (so a looser form may be lower in it) and with the slab scaled to its own lattice, at 510 eV (570 for vdW-DF2). The free adsorbate is in a box, at Γ with 0.01 eV of smearing. The DFT code's cutoffs are the middle of a smooth edge, and its single points have its search for lower electronic states. The slab's runs have no spin, and that with the adsorbate was tested for a magnetic state."}, "known_errors": {"beyond DFT": "This sort of face and adsorbate is unchecked against measurements. In tests of convergence alone, a finer mesh or a higher response cutoff moved the RPA by 0.01 eV (1%) on average.", "the functionals": "This sort of face wasn't checked against measurements. On others r²SCAN+rVV10 mostly bound small adsorbates too strongly, with mean errors of 23% for atoms, radicals and CO on bare metals, 31% for other molecules there and 41% on bare conducting compounds. Against the RPA on its own structures, on Cu, Ru, Mo and TiN, r²SCAN+rVV10 bound molecules more strongly by 0.42 eV on average (44%, in 38 cases), and atoms and radicals by 0.45 eV (12%, in 17). rev-vdW-DF2 did so by 21% and 13%. In 70 random cases, two searches that were at least as thorough as this one differed by over 0.05 eV in five (by up to 1.2 eV, or about 50%), and in a sixth only one of them found a minimum with the molecule whole. So a lower structure is missed in a few per cent or more. In 25 cases, 1.3 to 2 times the area moved the energy by 0.02 eV on average (1%), and 0.19 at most. On ten metallic faces two more held layers moved CO's and O's energies by 0.06 eV on average (2%), and by 0.13 at most."}, "notes": ["The full, ordered layer is an idealised ending.", "In r²SCAN+rVV10 the search also met a lower product of a reaction, so the whole adsorbate is at best metastable."], "adsorption_energy_eV": {"RPA": -2.55, "r²SCAN+rVV10": -3.04, "rev-vdW-DF2": -3.09, "vdW-DF2": -3.63, "RPBE": -3.05}, "agreement": "All the methods agree on the sign.", "structure": {"about": "In Å, from the slab's nearest atom, with z along the outward normal.", "cell_ang": [[10.347, 0.0, 0.0], [-5.174, 8.961, 0.0], [0.0, 0.0, 27.0]], "adsorbate": ["O -0.02 0.01 1.81", "H -0.14 0.79 2.35"], "nearest_atoms_of_the_slab": ["Ti 0.00 0.00 0.00", "O -0.82 1.49 -0.57", "O -0.83 -1.50 -0.57", "H 2.55 -0.01 0.33", "O 1.93 0.00 -0.42", "H -3.47 -0.02 0.36", "O -3.40 -0.01 -0.59", "O 1.80 2.98 -0.70", "H -0.78 4.48 0.36", "O 1.80 -2.98 -0.70", "N 0.95 1.50 -2.92", "N -1.71 0.00 -2.94", "N 0.95 -1.51 -2.93"]}, "run_times": ["the RPA on PBEsol's orbitals, in the DFT code, 2 runs (112 to 114 atoms): 184 to 190 s each on one H200.", "the RPA on PBEsol's orbitals, for the free adsorbate, in the DFT code (2 atoms): 11 s on one H200."]}